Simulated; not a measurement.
{"formula": "MgMo3S4", "space_group": "P-1", "property": "point defect", "of": {"defect": "Mo vacancy", "site": ["Mo", "2i", 0.4562, 0.0957, 0.7694]}, "method": {"name": "r²SCAN supercell at one k-point, searched from several starting structures in PBEsol, corrected for its size, and set against HSE06's band edges", "program": "VASP 6.6.1, with our DFT code for the band edges and the permittivity, and pydefect 0.10.1 for the correction"}, "notes": ["Two or more of the vacancy's holes can bond the anions around it in many ways, and the search began from few of those. In our tests on cations' vacancies a wider one lowered some states by over 1 eV, and changed the stable charges of 25 of 38, mostly by adding a positive one low in the gap. So at the charges that hold that many holes the energy may be too high, and a stable charge or a level may be missing or wrong.", "The remaining notes are on the crystal's structure and ground state.", "The gap in r²SCAN is typically 20 to 30% too narrow, by our tests."], "caution": "Some of these results are doubtful; see the notes after them.", "values": {"host_band_gap_eV": 1.89, "stable_charges": [0, -1, -2, -3], "further_charges_may_be_stable": true, "transition_levels": [{"charges": "0/-1", "above_valence_band_eV": 0.83, "below_conduction_band_eV": 1.06}, {"charges": "-1/-2", "above_valence_band_eV": 1.46, "below_conduction_band_eV": 0.43}, {"charges": "-2/-3", "above_valence_band_eV": 1.89, "below_conduction_band_eV": 0.0}], "formation_energy_with_fermi_level_at_valence_band_top_eV": {"0": 2.14, "-1": 2.96, "-2": 4.43, "-3": 6.32}, "formation_energy_with_fermi_level_in_mid_gap_eV": 2.02, "growth_for_these_energies": {"favours_the_defect": "most", "chemical_potentials_from_elements_at_0_K_eV": {"Mo": -0.09}, "in_equilibrium_with": ["solid MgS from the Materials Project", "solid MoS₂ from the Materials Project"]}, "opposite_growth": {"chemical_potentials_from_elements_at_0_K_eV": {"Mo": 0.0}, "in_equilibrium_with": ["elemental Mo"], "adds_to_formation_energy_eV": 0.08}, "unpaired_electrons": {"0": 0, "-1": 1, "-2": null, "-3": 1}, "capture_of_a_carrier": {"charge_before": 0, "captures": "electron", "zero_phonon_line_eV": 1.06, "relaxation_energy_eV": 0.13, "mean_phonon_energy_meV": 27, "huang_rhys_factor": 4.8, "classical_barrier_to_nonradiative_capture_eV": 1.7, "emission_peak_if_radiative_eV": 0.93, "emission_width_at_300_K_eV": 0.2}}, "structure": {"cell": {"a": 6.691, "b": 6.627, "c": 6.571, "alpha": 98.09, "beta": 90.94, "gamma": 100.07}, "sites": [["Mg", "2i", 0.1026, 0.291, -0.0169], ["Mo", "2i", 0.2359, 0.0313, 0.4164], ["Mo", "2i", 0.3962, 0.7282, 0.5411], ["Mo", "2i", 0.4562, 0.0957, 0.7694], ["S", "2i", 0.1128, 0.8767, 0.7312], ["S", "2i", 0.2101, 0.673, 0.2027], ["S", "2i", 0.2894, 0.3616, 0.636], ["S", "2i", 0.402, 0.2061, 0.1441]], "relaxed_in": "r²SCAN", "starting_structure": "a calculated one from the Materials Project"}, "ground_state": {"method": "r²SCAN", "program": "our DFT code", "energy_above_hull_meV_per_atom": 0, "magnetic_order": "none"}, "notes_on_the_results": {"notes": ["Charges from +2 to −4 were calculated, in a supercell of 48 atoms whose images lie 9.5 Å apart. There, at one mean-value k-point, away from Γ, VASP relaxed 17 defect structures with PBEsol, and then, with r²SCAN, the best at each charge that the defect held. A relaxation stops, often at its first step in the second functional, once it is predicted to gain under 4 meV more in the first or 8 meV in the second, and that gain is counted. One that runs out of steps may have up to 50 meV left. The size correction (after Kumagai and Oba) uses a static permittivity of 15 to 26 by axis. Of three sites it is on the one that is lowest at a charge of 0, by 0.11 and 0.15 eV in PBEsol. Its other charges were started only there, and on another site its levels may differ.", "Aligned by the mean electrostatic potential, HSE06's valence-band top lies 0.37 eV below r²SCAN's, and its conduction-band bottom 0.19 eV above r²SCAN's, whose gap is 1.33 eV with the supercell's settings. Unless it is said below, a deep level stays put while those edges move, so its depth changes by that edge's shift.", "At a charge of 0, its 5 nearest S (at first 2.47 to 2.52 Å away) move by under 0.05 Å on average, and its 4 nearest Mo (at first 2.61 to 2.67 Å away) move about 0.05 Å inwards. At a charge of −1, with one unpaired electron and 79% of the atoms' spin on three Mo, its 5 nearest S (at first 2.47 to 2.52 Å away) move by under 0.05 Å on average, and its 4 nearest Mo (at first 2.61 to 2.67 Å away) move by up to 0.1 Å outwards and 0.1 Å inwards. At a charge of −2, with two unpaired electrons and 79% of the atoms' spin on three Mo, its 5 nearest S (at first 2.47 to 2.52 Å away) move by under 0.05 Å on average, and its 4 nearest Mo (at first 2.61 to 2.67 Å away) move about 0.05 Å inwards. At a charge of −3, with one unpaired electron and 69% of the atoms' spin on two Mo, its 5 nearest S (at first 2.47 to 2.52 Å away) move by under 0.05 Å on average, and its 4 nearest Mo (at first 2.61 to 2.67 Å away) move about 0.05 Å inwards.", "At a charge of 0 the defect can capture an electron from the conduction-band bottom, which frees 1.06 eV. The atoms then move, by 1.3 amu^½ Å in mass-weighted distance, and give 0.13 eV to phonons, so the emission peaks at 0.93 eV. Of that relaxation, 0.04 eV is the correction for the cell's size, mostly for the ions' polarisation beyond it. The motion and its forces are only those within the cell. By the forces that set off that motion, the phonons' mean energy is 27 meV, and so the Huang–Rhys factor is 4.8. That makes the band 0.14 eV wide at half its height in the cold, and 0.20 eV at 300 K. The two states' parabolas cross 1.7 eV up, which is the classical barrier to capture without light. Any error in HSE06's gap passes into these energies. Stiff modes rule the phonons' mean energy, so the Huang–Rhys factor is a lower bound. In our tests in GaN, this method's emission peaks were 0.15 to 0.9 eV too low.", "The spin isn't settled, since with no unpaired electrons the charge of −2 lies only about 0.10 eV higher than with two. That near the conduction-band bottom, and at so high a charge, (−2/−3) may not lie in the gap at all, given the error of the correction for the cell's size.", "These numbers aren't settled, and are only for information. With the Fermi level at the valence-band top, the formation energy came out at 8.57 eV at a charge of −4.", "The size correction reaches 1.8 eV, so the energy at a charge of −3 is less sure. The level (−2/−3) lies inside r²SCAN's own conduction band, and would leave the gap if it moved with that edge to HSE06's. Each charge's spin was chosen at a k-point that splits degenerate levels, and in PBEsol unless another came close there, so a higher one may be the true one.", "The remaining notes are on the crystal's structure and ground state.", "The crystal's relaxation moved far from the starting structure."], "on_the_method": {"known_error": "This sort of defect wasn't checked systematically, but donors' levels deeper than 0.1 eV were 0.4 eV from measured ones on average, and anion vacancies' 0.6 eV; formation energies were 0.5 eV off for Schottky and Frenkel pairs, nearly all in halides, and a like calculation of neutral oxygen vacancies was 0.8 eV off."}}, "run_times": {"this_property": ["Our DFT code, r²SCAN single point (16 atoms, 36 k-points): 9 s on 4 vCPUs (AMD EPYC).", "Our DFT code, HSE06 single point with band energies (16 atoms, 60 k-points, bands at 10 k-points): 6.1 min on 16 vCPUs (Intel Xeon).", "Our DFT code, r²SCAN single point with band energies (16 atoms, 80 k-points, bands at 4 k-points): 5 s on 16 vCPUs (AMD EPYC).", "Our DFT code, r²SCAN DFPT Γ-point phonons, permittivity and Born charges with their ground state (16 atoms, 90 k-points, further k-points of its own for the field's response): 74 s on 16 vCPUs (AMD EPYC).", "pydefect, finite-size charge corrections, 20 runs: 2 to 3 s each on 4 vCPUs, summing to 44 s.", "Its runs, timed or not, include those on the perfect crystal, and any on an element, but not those behind its hull of competing phases."]}}